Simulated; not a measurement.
{"formula": "NaMnZrS3", "space_group": "Cmcm", "property": "plasma frequency and Fermi velocity", "method": {"name": "r²SCAN", "program": "The DFT code and BoltzTraP2 26.3.1", "known_error": "In our tests on 28 metals, its plasma frequencies missed the measured ones by 13% in the median and were mostly too high, most of all in the magnets Fe and FeSn, at 1.7 and 2.6 times the measured."}, "notes": ["BoltzTraP2 interpolated the bands from 396 irreducible k-points. The sums over the Fermi surface are at 300 K, without spin–orbit coupling. The plasma frequency is Drude's, unscreened. All electrons are taken to have one mean free path λ, which isn't calculated. Correlations that make electrons heavier are left out.", "These are the figures of the magnetic order that is given, and can change much with that order.", "The remaining notes are on the crystal's structure and ground state.", "Without a U, r²SCAN can turn an insulating sulfide or selenide with moments into a metal, as r²SCAN did GaV₄S₈ in our tests, though most such metals had no gap in HSE06 either.", "r²SCAN can give a metal moments that are too large, or that the real one lacks, and can choose the wrong order."], "caution": "The crystal's structure or ground state is in some doubt; see the notes after the results.", "structure": {"cell": {"a": 3.768, "b": 13.127, "c": 9.939}, "sites": [["Na", "4c", 0, 0.256, 0.25], ["Mn", "4c", 0, 0.5349, 0.25], ["Zr", "4a", 0, 0, 0], ["S", "4c", 0, 0.9254, 0.25], ["S", "8f", 0, 0.368, 0.5563]], "relaxed_in": "r²SCAN", "starting_structure": "a calculated one from the Alexandria database"}, "values": {"plasma_frequency_eV": 2.1, "rms_fermi_velocity_1e5_m_per_s": 3.82, "resistivity_times_mean_free_path_1e-16_ohm_m2": 45.1, "lowest_plasma_frequency_eV": 0.61, "highest_plasma_frequency_eV": 2.91, "resistivity_times_mean_free_path_along_best_axis_1e-16_ohm_m2": 24.2, "resistivity_times_mean_free_path_along_worst_axis_1e-16_ohm_m2": 400, "spin_polarisation_of_current_percent": -100}, "ground_state": {"method": "r²SCAN", "program": "dft", "energy_above_hull_meV_per_atom": 76, "magnetic_order": "ferromagnetic", "kind_of_order_is_decided_in_this_method": false}, "notes_on_the_results": {"notes": ["The plasma frequency is 2.91 eV along c, 2.08 along a and 0.61 along b, with a root mean square of 2.10.", "The resistivity times λ is 24.2 × 10⁻¹⁶ Ω m² along c, 44.0 along a and 400 along b, with a harmonic mean of 45.1.", "The mean plasma frequency is 0.00 eV for the majority spin and 2.10 eV for the minority spin, which add in squares. In these sums the two spins have 0.00 and 0.24 states per eV and atom. With one relaxation time, the current's spin polarisation is 100%, in favour of the minority spin.", "The remaining notes are on the crystal's structure and ground state.", "The magnetic order is undecided, since the lowest states are too close to rank with confidence."]}, "run_times": {"this_property": ["r²SCAN single point with band energies, 5 runs (12 atoms, 432 k-points, spin-polarised): from 10 s (bands at 66 k-points) to 34 s (bands at 396 k-points) on 16 vCPUs, summing to 94 s.", "BoltzTraP2, band interpolation and Boltzmann transport, 3 runs (12 atoms, 6 bands): from 3 s (66 irreducible k-points) to 4 s (396 irreducible k-points) on 4 vCPUs (AMD EPYC), summing to 11 s.", "Together these used 26 vCPU-minutes."]}}